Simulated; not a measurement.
{"formula": "MnSnSe4", "space_group": "P2/m", "property": "lattice thermal conductivity", "of": {"temperature_K": 300}, "method": {"name": "the phonons' Boltzmann equation with three-phonon, four-phonon and isotope scattering but none by electrons or spins, and wave-like tunnelling between branches, on forces from r²SCAN+rVV10", "program": "The DFT code, phono3py 4.13 and FourPhonon 1.3, with our own scripts for the force constants", "known_error": "In our test on six metals, against the lattice's part in published calculations that have the electrons' scattering, three came within 15% and three were about 2 to 4 times too high, and four carbides and nitrides that we checked for their high values were 4 to 9 times too high."}, "notes": ["The crystal is taken as perfectly ordered, and any mixing of its elements on one kind of site, as in a solid solution, would usually lower the conductivity, and greatly if their masses differ widely.", "The conductivity is a mean over directions, for the perfect lattice as it is at 0 K, whether or not that survives to this temperature.", "The force constants were fitted to the forces in 118 randomly displaced supercells, without the long-range forces of Born charges, which need a gap.", "Across weak bonds the value is the least sure: in three layered crystals, other random supercells moved it by 11 to 24%, and the ratio of the best direction to the worst by up to 37%.", "The forces are those of the antiferromagnetic state that was calculated, at 0 K. Heat that the spins carry is left out, and so is their scattering of phonons. That scattering would lower the lattice's part, above all where the spins are disordered.", "The strongest bonds set the cubic forces' share, which says little of a loosely held atom.", "The carriers' medians are weighted by the heat that each mode carries, and that of the free path needn't be the product of the other two. These medians follow whichever modes still carry the heat, so more scattering can raise them.", "The carriers' speed along a direction is only its part that way, and the figures that name no direction are of the mean.", "Branches are counted from the lowest at each wavevector.", "The phonons' mesh has 2,057 wavevectors, and a listed mode's share of the heat is that of all its equivalent wavevectors together. The modes nearest Γ also stand for the longer waves that the mesh misses, so their shares, and those of the lowest frequencies, depend on the mesh.", "Tunnelling between branches is in the conductivity, and is left out of the shares of the heat and of the medians.", "The grains' walls are taken to scatter every phonon. The values by axis within one grain include tunnelling.", "An element's sites are numbered in the order in which the structure lists them.", "The heat capacity and the diffusivity too are the vibrations' alone.", "The supercells' electrons are smeared by 0.2 eV, which weakens any anomaly that comes from the Fermi surface.", "Wavevectors q are in the reciprocal axes of the conventional cell.", "The values leave out spin–orbit coupling.", "The remaining notes are on the crystal's structure and ground state.", "Without a U, r²SCAN+rVV10 can turn an insulating sulfide or selenide with moments into a metal, as r²SCAN did GaV₄S₈ in our tests, though most such metals had no gap in HSE06 either.", "r²SCAN+rVV10 can give a metal moments that are too large, or that the real one lacks, and can choose the wrong order."], "values": {"conductivity_W_per_m_K": 8.7, "conductivity_by_axis_W_per_m_K": {"a": 12, "b": 13, "c": 2.5}, "principal_conductivities_W_per_m_K": [1.5, 12, 13], "isotopically_pure_conductivity_W_per_m_K": 8.9, "conductivity_in_100_nm_grains_W_per_m_K": 5.1, "conductivity_by_axis_within_one_100_nm_grain_W_per_m_K": {"a": 6.5, "b": 8.2, "c": 1.3}, "frequency_below_which_heat_is_carried_in_100_nm_grains_cm-1": {"50%": 60, "90%": 107}, "percent_of_heat_by_the_lowest_three_branches_in_100_nm_grains": 68, "lattice_thermal_diffusivity_mm2_per_s": 5.3, "isochoric_heat_capacity_MJ_per_m3_K": 1.64, "heat_carriers": {"median_free_path_nm": 63, "median_speed_km_per_s": 2.3, "median_lifetime_ps": 23, "percent_of_heat_capacity_that_carries_half_the_heat": 2.2}, "heat_carriers_along_the_best_direction": {"median_speed_km_per_s": 2.0, "median_lifetime_ps": 20, "percent_of_heat_capacity_that_carries_half_the_heat": 1.8}, "heat_carriers_along_the_worst_direction": {"median_speed_km_per_s": 1.2, "median_lifetime_ps": 53, "percent_of_heat_capacity_that_carries_half_the_heat": 0.2}, "frequency_below_which_heat_is_carried_cm-1": {"50%": 48, "90%": 97}, "percent_of_heat_by_frequency_cm-1": {"0 to 20": 10, "20 to 40": 28, "40 to 60": 25, "60 to 80": 17, "80 to 100": 11, "100 to 120": 4, "over 120": 4}, "percent_of_heat_by_branch": {"1": 13, "2": 28, "3": 36, "4": 9, "5": 7, "6": 2, "7 to 18": 4}, "modes_that_carry_the_most_heat": [{"branch": 3, "at": "q = (1/11, 0, 0)", "equivalent_wavevectors": 2, "frequency_cm-1": 21, "speed_km_per_s": 4.3, "lifetime_ps": 170, "percent_of_heat": 2.0}, {"branch": 3, "at": "q = (1/11, 0, −1/11)", "equivalent_wavevectors": 2, "frequency_cm-1": 21, "speed_km_per_s": 4.2, "lifetime_ps": 160, "percent_of_heat": 1.8}, {"branch": 3, "at": "q = (0, 1/17, 1/11)", "equivalent_wavevectors": 4, "frequency_cm-1": 24, "speed_km_per_s": 3.9, "lifetime_ps": 82, "percent_of_heat": 1.4}, {"branch": 3, "at": "q = (0, 1/17, 0)", "equivalent_wavevectors": 2, "frequency_cm-1": 22, "speed_km_per_s": 4.2, "lifetime_ps": 100, "percent_of_heat": 1.2}, {"branch": 3, "at": "q = (1/11, 1/17, 0)", "equivalent_wavevectors": 4, "frequency_cm-1": 30, "speed_km_per_s": 4.2, "lifetime_ps": 53, "percent_of_heat": 1.0}, {"branch": 3, "at": "q = (1/11, 1/17, −1/11)", "equivalent_wavevectors": 4, "frequency_cm-1": 31, "speed_km_per_s": 4.1, "lifetime_ps": 52, "percent_of_heat": 1.0}, {"branch": 3, "at": "q = (0, 0, 1/11)", "equivalent_wavevectors": 2, "frequency_cm-1": 12, "speed_km_per_s": 2.3, "lifetime_ps": 260, "percent_of_heat": 0.8}, {"branch": 2, "at": "q = (0, 1/17, 1/11)", "equivalent_wavevectors": 4, "frequency_cm-1": 14, "speed_km_per_s": 2.4, "lifetime_ps": 120, "percent_of_heat": 0.8}], "heat_capacity_weighted_anharmonic_linewidth_percent_of_frequency": 1.1, "cubic_forces_at_classical_thermal_displacements_percent_of_harmonic": 21, "four_phonon_percent_of_heat_carrying_phonons_scattering": 6, "tunnelling_percent_of_conductivity": 1}, "structure": {"cell": {"a": 6.43, "b": 3.71, "c": 6.403, "beta": 108.77}, "sites": [["Mn", "1a", 0, 0, 0], ["Sn", "1e", 0.5, 0.5, 0], ["Se", "2m", 0.2333, 0, 0.7506], ["Se", "2n", 0.2207, 0.5, 0.2366]], "relaxed_in": "r²SCAN+rVV10", "starting_structure": "a calculated one from the Alexandria database"}, "ground_state": {"method": "r²SCAN+rVV10", "program": "dft", "energy_above_hull_meV_per_atom": 44, "magnetic_order": "antiferromagnetic"}, "notes_on_the_results": {"notes": ["The direction of the lowest principal value lies along the normal to a and b.", "In r²SCAN+rVV10 the crystal has no gap, or one of under 0.1 eV. Heat that electrons carry, which is most of a good metal's, is left out, and so is their scattering of phonons. In our test, InAs, InSb and black phosphorus, whose calculated gaps are under 0.1 eV, came within 13% of their measured conductivities. Cu, TiC and θ-TaN came within 15% of the lattice's part in published calculations that have that scattering, but W was 4 times as high. Al was about 2 to 3.5 times as high as published even without it. TiN, HfN, TaC and NbC, which were checked for their high values, were 4 to 9 times as high as published lattice parts.", "The conductivity would be 7% higher without four-phonon scattering, and 8% lower in the relaxation-time approximation.", "Our own correction for the longest sound waves, which phono3py's mesh samples poorly, gives 7% of the conductivity.", "By the fitted force constants, the lowest optical mode at Γ is 76 cm⁻¹, with 58% of its kinetic energy on Se (36% on Se2 and 22% on Se1), 27% on Sn and 15% on Mn; and the lowest mode of the waves that double the cell, at q = (0, 0, 1/2), is 18 cm⁻¹, moving the atoms mostly along a, with 65% of its kinetic energy on Se (36% on Se2 and 29% on Se1), 24% on Sn and 12% on Mn. Under 40 cm⁻¹ the fit can be off by tens of cm⁻¹, and can hide a weak instability. A mode can be low because its atoms are heavy, so these shares needn't show which atom is held most loosely.", "A separate calculation of its harmonic spectrum, by frozen waves, found no imaginary mode at its own wavevectors."]}, "run_times": {"this_property": ["Drawing of randomly displaced supercells: 1 s on 4 vCPUs (AMD EPYC).", "r²SCAN+rVV10 single point, 122 runs (spin-polarised): from 34 s (36 atoms, 24 k-points) to 2.5 min (60 atoms, 36 k-points) on 16 vCPUs, summing to 2.4 h.", "phono3py and FourPhonon, phonon Boltzmann transport with three-phonon scattering and randomly sampled four-phonon processes, after a fit of force constants to given forces (6 atoms, 2,057 three-phonon q-points): 5.9 min on 16 vCPUs (Intel Xeon).", "Together these used 40 vCPU-hours."]}}